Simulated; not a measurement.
{"formula": "RbLiHfS3", "space_group": "Cmcm", "property": "point defect", "of": {"defect": "Rb vacancy"}, "method": {"name": "DD-RSH-CAM supercell at one k-point, with the atoms held where r²SCAN left them after a search in PBEsol, and corrected for its size", "program": "VASP 6.6.1, with our DFT code for the band gap and the permittivities, and pydefect 0.10.1 for the correction"}, "notes": ["Charges from +1 to −1 were calculated, in a supercell of 60 atoms whose images lie 10.0 Å apart. There, at one mean-value k-point, away from Γ, VASP relaxed five defect structures with PBEsol, and then, with r²SCAN, the best at each charge that the defect held. A relaxation stops, often at its first step in the second functional, once it is predicted to gain under 4 meV more in the first or 8 meV in the second, and that gain is counted. One that runs out of steps may have up to 50 meV left. The size correction (after Kumagai and Oba) uses a static permittivity of 7 to 42 by axis.", "The remaining notes are on the crystal's structure and ground state.", "The gap in r²SCAN is typically 20 to 30% too narrow, by our tests."], "caution": "Some of these results are doubtful; see the notes after them.", "values": {"host_band_gap_eV": 3.13, "stable_charges": [0, -1], "further_charges_may_be_stable": true, "transition_levels": [{"charges": "0/-1", "above_valence_band_eV": 0.39, "below_conduction_band_eV": 2.74}]}, "structure": {"cell": {"a": 3.789, "b": 14.504, "c": 9.967}, "sites": [["Rb", "4c", 0, 0.2624, 0.25], ["Li", "4c", 0, 0.5432, 0.25], ["Hf", "4a", 0, 0, 0], ["S", "4c", 0, 0.9517, 0.25], ["S", "8f", 0, 0.3837, 0.5433]], "relaxed_in": "r²SCAN", "starting_structure": "a calculated one, made by putting other elements into a structure from the Materials Project or the Crystallography Open Database and relaxing it with the learned potential PET-OMat"}, "ground_state": {"method": "r²SCAN", "program": "our DFT code", "energy_above_hull_meV_per_atom": 6, "magnetic_order": "none"}, "notes_on_the_results": {"notes": ["VASP then ran DD-RSH-CAM on two of the defect's structures and on the perfect cell, with the atoms held. Those are the states that were stable in r²SCAN or might become so, and the hybrid hasn't tested any other charge. The valence-band top is the perfect cell's highest level, moved by r²SCAN's step from its k-point to the true top, and the gap of 3.1 eV is DD-RSH-CAM's by our DFT code. These values leave out spin–orbit coupling, which narrows the ground state's gap by 0.02 eV. DD-RSH-CAM's share of exact exchange falls from 100% at short range to 19% at long range, which is the inverse of the crystal's electronic permittivity, and is half way between at 0.4 Å. Where a band edge is made of d levels whose shell isn't full, DD-RSH-CAM's gap can be far too wide: by 1 to 3 eV in the monoxides from MnO to NiO (Liu et al., 2020, J. Phys.: Condens. Matter 32, 015502). In our tests it is 0.7 eV too wide in TiO₂, whose shell is empty, and in LiCoO₂, whose cobalt has no moment, it is 6.5 eV where HSE06 gives 4.2.", "As the Fermi level rises through the gap, the defect's charge goes from 0 to −1. (0/−1) lies 0.39 eV above the valence-band top and 2.74 eV below the conduction-band bottom. No positive state was found to be stable in the gap (but no starting structure put a second hole into the first one's distortion).", "Counting from the valence-band top, the study from r²SCAN's energies, in HSE06's gap of 2.5 eV, has (0/−1) at 0.27 eV. That puts (0/−1) 2.24 eV below HSE06's conduction-band bottom. That study's energy at a charge of 0 isn't plain r²SCAN's, whose self-interaction tends to spread a carrier. The trapped hole's energy is taken from its orbital, as calculated in the same structure without that carrier.", "At a charge of −1, its 8 nearest S (at first 3.33 to 3.51 Å away) move about 0.05 Å outwards, its 2 nearest Li (at first 3.70 Å away) move about 0.05 Å inwards, and its 2 nearest Rb (at first 3.79 Å away) move about 0.35 Å inwards. At a charge of 0, with one unpaired electron and 87% of the atoms' spin on two S, its 8 nearest S (at first 3.33 to 3.51 Å away) move by up to 0.2 Å outwards, its 2 nearest Li (at first 3.70 Å away) move about 0.05 Å outwards, and its 2 nearest Rb (at first 3.79 Å away) move about 0.35 Å inwards.", "The study in r²SCAN has these doubts, which the hybrid hasn't tested. With the Fermi level at the valence-band top, Li on Rb's site and a distant vacancy of Li together cost 0.8 eV less, so there this vacancy may turn into such a pair.", "Another form of this crystal is 2 meV per atom lower, so this one may be unstable to a distortion that this supercell can't hold."], "on_the_method": {"known_error": "This sort of defect wasn't checked systematically, but donors' levels deeper than 0.1 eV were 0.4 eV from measured ones on average, and anion vacancies' 0.2 eV."}}, "run_times": {"this_property": ["Our DFT code, r²SCAN DFPT permittivity and Born charges with their ground state (12 atoms, 81 k-points, 375-point k-mesh for the density and further k-points of its own for the field's response): 89 s on 16 vCPUs (Intel Xeon).", "Our DFT code, RPA@r²SCAN dielectric matrix at one q-point with its ground state (12 atoms, 3 k-points, 1,142 empty bands, 150 eV screening cutoff): 27 s on 16 vCPUs (Intel Xeon).", "Our DFT code, DD-RSH-CAM single point (12 atoms, 48 k-points): 93 s on 16 vCPUs (Intel Xeon).", "Our DFT code, DD-RSH-CAM's screened stand-in single point with band energies (12 atoms, 48 k-points, bands at 3 k-points): 71 s on 16 vCPUs (AMD EPYC).", "Our DFT code, r²SCAN single point (12 atoms, 48 k-points): 9 s on 4 vCPUs (AMD EPYC).", "Our DFT code, HSE06 single point with band energies (12 atoms, 48 k-points, bands at 3 k-points): 77 s on 16 vCPUs (AMD EPYC).", "Our DFT code, r²SCAN single point with band energies (12 atoms, 80 k-points, bands at 4 k-points): 11 s on 4 vCPUs (AMD EPYC).", "Our DFT code, r²SCAN DFPT Γ-point phonons, permittivity and Born charges with their ground state (12 atoms, 81 k-points, 375-point k-mesh for the density and further k-points of its own for the field's response): 87 s on 16 vCPUs (AMD EPYC).", "pydefect, finite-size charge corrections, 13 runs: 2 to 4 s each on 4 vCPUs (Intel Xeon), summing to 31 s.", "Its runs, timed or not, include those on the perfect crystal, and the semilocal search for the defect's structures."]}}